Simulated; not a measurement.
{"formula": "PS2F", "space_group": "Pnna", "property": "spin–orbit splittings at the band edges", "method": {"name": "r²SCAN with spin–orbit coupling", "program": "dft", "known_error": "In our tests on 11 semiconductors with no atom heavier than tellurium, r²SCAN's split-off energies were typically 5% under the measured ones (in Carrier and Wei, arXiv:cond-mat/0403409), while its gaps are usually too narrow, and its spin splittings have had only one test against measurement (Sakano et al., arXiv:1205.3005)."}, "notes": ["The bands, and so the gap, were made self-consistent with spin–orbit coupling, with no atom moved.", "The crystal has an inversion, which with time reversal keeps every level twofold, so no band's spins are split.", "Coordinates of k are in the reciprocal axes of the conventional cell.", "The remaining notes are on the crystal's structure and ground state.", "The gap in r²SCAN+rVV10 is typically 20 to 30% too narrow, by our tests."], "values": {"r²SCAN_gap_without_the_coupling_eV": 2.13, "r²SCAN_gap_with_the_coupling_eV": 2.13, "valence_top_at": "near k = (0.19, 0.03, 0)", "conduction_bottom_at": "Γ", "valence_spin_splitting_meV": 0, "valence_spin_splitting_coefficient_α_eV_Å": 0, "conduction_spin_splitting_meV": 0, "conduction_spin_splitting_coefficient_α_eV_Å": 0}, "structure": {"cell": {"a": 5.874, "b": 6.313, "c": 9.114}, "sites": [["P", "4c", 0.25, 0, 0.0492], ["S", "8e", 0.0529, 0.2242, 0.9507], ["F", "4c", 0.25, 0, 0.2233]], "relaxed_in": "r²SCAN+rVV10", "starting_structure": "a calculated one from the Alexandria database"}, "ground_state": {"method": "r²SCAN+rVV10", "program": "dft", "energy_above_hull_meV_per_atom": 112, "magnetic_order": "none"}, "notes_on_the_results": {"notes": ["Without the coupling, neither edge is a threefold level that lies clear of the other bands, so no split-off energy is given.", "The remaining notes are on the crystal's structure and ground state.", "The crystal's relaxation began in space group P2_1/c with 16 atoms in the primitive cell, and ended within 0.03 Å of the higher symmetry of space group Pnna."]}, "run_times": {"this_property": ["r²SCAN single point (16 atoms, 36 k-points): 10 s on 4 vCPUs (AMD EPYC).", "r²SCAN single point (16 atoms, 120 k-points): 9 s on 16 vCPUs (AMD EPYC).", "r²SCAN single point with band energies, 2 runs (16 atoms, 36 k-points): 5 s (bands at 85 k-points) and 6 s (bands at 30 k-points) on 16 vCPUs (AMD EPYC).", "r²SCAN single point with band energies (16 atoms, 36 k-points, bands at 24 k-points): 12 s on 4 vCPUs (AMD EPYC).", "r²SCAN+SOC single point with band energies (16 atoms, 36 k-points, with a search for the band edges over many further k-points): 14 s on 16 vCPUs (AMD EPYC).", "Together these used 11 vCPU-minutes."]}}